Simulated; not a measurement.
{"film": "organosilicate glass (SiCOH) with CH₂ as a quarter of its bridges", "guest": "Mo", "charge": "+1", "method": "Plane-wave PAW DFT in our DFT code, at Γ, in fixed periodic cells with one added atom of the guest. Many starts were proposed by a learned potential, and r²SCAN found every structure here, with a cutoff of 330 eV, coarse grids and a held total spin. Energies are single points at those structures, with a free spin and the program's search for lower electronic states, in r²SCAN, r²SCAN+rVV10 and PBEsol at 570 eV, and in HSE06 and DD-PBE0 at 510 eV. (The cutoffs are smooth, and the program's warnings quote their upper ends, 10% higher.) Another method may prefer another site, spin or path than r²SCAN's. DD-PBE0 is PBE0 with 1/ε∞ of exact exchange, here 0.44. A full shell with a wide gap was tested for a magnetic state only in r²SCAN. There is no spin–orbit coupling, and no thermal or zero-point term. A cell's highest filled and lowest empty Kohn–Sham levels are given where they lie at the guest, shifted for its images, which can put them outside the gap.", "cells": "The film is modelled by 5 periodic cells, with no surface, which were chosen from 12 for a low energy and a wide gap. Each was built from chosen groups, with no dangling bond, by Wooten, Winer and Weaire's bond switching on our own rough springs, at a chosen 1.75 g/cm³, so its chemistry is assumed, and a deposited film has more defects. The learned potential PET-MAD-S 1.6 then relaxed each, with or without a brief anneal, and kept whichever of 50 or more local disturbances lowered it, and r²SCAN+rVV10 relaxed it to zero stress. This record uses 3 of them.", "check_against_measurements": "This film and charge haven't been checked. In the method's main check, which it missed, singly charged ions' barriers in SiO₂ and As₂Se₃ were about a quarter too low. Six looser comparisons were from 56% too low to 31% too high, and four disputed or doubtful measurements were missed by factors of 2 to 9.", "known_errors": "Cells' barriers scatter by a median 21% of their mean. A missed chain leaves a barrier too high, and a missed site too low. Searched twice as hard from another seed, 11 barriers under 2.8 eV moved by a mean of 7% (37% at worst). Higher ones are usually too high: 11 moved by a mean of 12% (39% at worst), mostly downwards. The RPA, at r²SCAN's structures, differed from 113 full shells' barriers by a mean of 4%, and VASP's r²SCAN from 14 barriers by 1%. In cells four times as large, 9 barriers at charge +1 moved by a mean of 1.4%, and 3 other saddles weren't found again. Real films have rarer and deeper traps, and other defects, than a few small cells do.", "film_alone": {"atoms_in_a_cell": {"Si": 32, "C": 16, "O": 48, "H": 32}, "density_g_per_cm3": 1.85, "r²SCAN_permittivity_at_Γ_as_a_median_of_three_cells": {"static": 3.51, "optical": 2.25}, "gap_at_Γ_eV": {"r²SCAN": 5.6, "r²SCAN+rVV10": 5.43, "PBEsol": 5.04, "HSE06": 6.34, "DD-PBE0": 8.67}}, "definitions": "A cell's barrier is the highest top on the lowest chain of hops found that takes the guest from its lowest site to a site at least 10 Å away, and counts from the lowest site. The search, in r²SCAN, pulled the guest from the low sites in many directions, ran elastic bands between some of them, converged the saddles that mattered, and relaxed to both sides of each. The other methods were run only at the first site and r²SCAN's one or two highest tops, so they can miss their own highest. It's that atom's own barrier, with no field and no other defect. The charge is the whole cell's, and the barrier has no correction for its images. The film's strain energy is that of its atoms as they stand, with the guest taken away, over the untouched film. Its lasting change compares the last site with the first, each emptied and relaxed. Two of the film's atoms count as bonded up to 0.33 Å over their covalent radii's sum, unless both are Si, Ge, B or P and they share two or more N, O or C neighbours. A bond is listed as broken or made only if their distance also changes by over 0.5 Å, and a metal's contacts with metals, Si or Ge aren't listed.", "this_charge's_mean_energy_over_the_stablest_at_mid-gap_eV": {"r²SCAN": 0.15, "HSE06": 0.0}, "mean_barrier_eV": {"r²SCAN": 1.09, "r²SCAN+rVV10": 1.1, "PBEsol": 1.29, "HSE06": 0.99, "DD-PBE0": 0.96}, "methods_spread_percent_of_r²SCAN's": 30, "methods_agree_on_the_cells'_order": false, "rates": {"about": "log₁₀ of the rate a second of such a move, from each method's mean barrier, with an assumed prefactor of 10¹³ a second, no field, and the film and the charge unchanged. An error of 0.2 eV is 1.5 powers of ten at 400 °C.", "100 °C": {"r²SCAN": -1.7, "r²SCAN+rVV10": -1.9, "PBEsol": -4.4, "HSE06": -0.4, "DD-PBE0": 0.0, "r²SCAN's_slowest_and_fastest_cells": [-5.9, 1.4]}, "400 °C": {"r²SCAN": 4.8, "r²SCAN+rVV10": 4.8, "PBEsol": 3.3, "HSE06": 5.6, "DD-PBE0": 5.8, "r²SCAN's_slowest_and_fastest_cells": [2.5, 6.6]}}, "by_cell": {"cell 1": {"search": "5 paths that a learned potential proposed, 250 pulls (6 of them drawing together atoms of the film that had lost a bond) and 7 bands met 114 sites and 22 converged saddles, in 8,847 force calls, of which the last 3,752 gained little or nothing.", "barrier_eV": {"r²SCAN": 1.4, "r²SCAN+rVV10": 1.4, "PBEsol": 1.47, "HSE06": 1.24, "DD-PBE0": 1.39}, "r²SCAN": {"lowest_site": {"film's_bonds_changed": {"broken": {"C–H": 1}}, "neighbours_Å": "H 1.65, C 2.19, O 2.20, O 2.27, O 2.62", "guest's_Bader_charge_e": 1.43, "cell's_moment_μB": 3.0, "guest's_Hirshfeld_moment_μB": 2.63, "highest_filled_level": {"over_the_film's_valence_edge_eV": 0.67, "share_on_the_guest": 0.68}, "lowest_empty_level": {"over_the_film's_valence_edge_eV": 3.47, "share_on_the_guest": 0.71}, "film's_strain_energy_eV": 5.53, "atoms_within_3.6_Å_of_the_guest_xyz": "H 0.70 -1.15 0.95; C -1.76 -1.17 0.57; O -0.35 -1.51 -1.57; O 0.21 1.59 1.60; O 2.59 0.33 -0.22; H -1.63 -1.63 1.56; Si -1.49 -2.49 -0.69; O 1.55 1.20 -2.39; Si -3.02 0.12 0.84; Si -0.98 1.26 2.76; O -1.41 2.65 -1.07; Si 2.71 0.17 -1.87; O -2.38 1.17 1.95; Si 0.74 -1.80 -2.75; O -0.52 -0.16 3.34; O 2.20 -1.34 -2.21; O 0.98 3.28 -0.17; Si 3.31 -0.52 1.00; Si 1.15 3.00 1.41; O -3.33 1.00 -0.50"}, "highest_top": {"distance_from_the_lowest_site_Å": 10.2, "film's_bonds_changed_since_then": {"made": {"C–H": 1}}, "neighbours_Å": "H 1.89, O 2.16, O 2.17, O 2.61", "guest's_Bader_charge_e": 0.92, "cell's_moment_μB": 5.0, "guest's_Hirshfeld_moment_μB": 3.99, "highest_filled_level": {"over_the_film's_valence_edge_eV": 2.45, "share_on_the_guest": 0.61}, "lowest_empty_level": {"over_the_film's_valence_edge_eV": 3.8, "share_on_the_guest": 0.48}, "film's_strain_energy_eV": 0.93, "atoms_within_3.6_Å_of_the_guest_xyz": "H 1.14 -1.20 -0.91; O 1.33 1.54 -0.72; O -1.65 -1.10 0.87; C 0.64 -1.26 -2.01; O -1.10 2.25 -0.73; H 1.01 -1.49 1.93; H 0.90 -0.37 -2.58; O -2.26 -0.72 -1.63; Si -2.88 -0.58 -0.13; Si -1.14 -1.77 -2.24; Si 0.38 2.90 -0.99; Si -1.39 -1.32 2.50; C 0.42 -1.32 2.85; O -3.09 0.96 0.31; Si 2.95 1.27 -0.77; H 0.69 -0.34 3.25; O 3.29 -0.27 -1.08"}, "hops": [{"top_eV": 0.61, "neighbours_at_the_top_Å": "O 2.27, O 2.53, O 2.58, O 2.70, Si 3.05", "next_site_eV": 0.93, "neighbours_there_Å": "O 2.24, O 2.31, O 2.32, O 2.36", "guest_moves_Å": 2.0, "film's_largest_move_Å": 1.7, "lesser_sites_passed": 2}, {"top_eV": 0.77, "neighbours_at_the_top_Å": "O 2.23, O 2.34, O 2.79", "next_site_eV": 0.55, "neighbours_there_Å": "O 2.26, O 2.31, O 2.55", "guest_moves_Å": 1.8, "film's_largest_move_Å": 0.4, "lesser_sites_passed": 1}, {"top_eV": 0.88, "neighbours_at_the_top_Å": "O 2.16, O 2.58", "next_site_eV": 0.12, "neighbours_there_Å": "H 1.67, C 2.18, O 2.24, O 2.30, O 2.70", "guest_moves_Å": 3.8, "film's_largest_move_Å": 2.0, "lesser_sites_passed": 2}, {"top_eV": 0.81, "top_is": "the highest point of a pull or a band, as no saddle converged", "neighbours_at_the_top_Å": "O 2.36, O 2.39, O 2.61, Si 3.19", "next_site_eV": 0.85, "neighbours_there_Å": "H 1.67, C 2.13, O 2.19, O 2.22", "guest_moves_Å": 2.1, "film's_largest_move_Å": 2.0, "lesser_sites_passed": 1}, {"top_eV": 1.28, "neighbours_at_the_top_Å": "H 1.69, C 2.12, O 2.23, O 2.40", "next_site_eV": 0.41, "neighbours_there_Å": "H 1.68, O 2.13, C 2.14, O 2.19, O 2.65", "guest_moves_Å": 2.6, "film's_largest_move_Å": 1.1, "lesser_sites_passed": 1}, {"top_eV": 1.4, "neighbours_at_the_top_Å": "H 1.89, O 2.16, O 2.17, O 2.61", "next_site_eV": 1.03, "neighbours_there_Å": "O 2.17, O 2.18, H 2.36, H 2.42, O 2.46", "guest_moves_Å": 0.9, "film's_largest_move_Å": 1.4}], "film's_bonds_changed_at_the_end": {"made": {"C–H": 1}}, "lasting_change_in_the_film_eV": 0.0}}, "cell 2": {"search": "193 pulls and 7 bands met 51 sites and 12 converged saddles, in 4,937 force calls, of which the last 3,735 gained little or nothing.", "barrier_eV": {"r²SCAN": 0.86, "r²SCAN+rVV10": 0.88, "PBEsol": 0.97, "HSE06": 0.8, "DD-PBE0": 0.8}, "r²SCAN": {"lowest_site": {"film's_bonds_changed": "none", "neighbours_Å": "O 2.21, O 2.22", "guest's_Bader_charge_e": 0.88, "cell's_moment_μB": 5.0, "guest's_Hirshfeld_moment_μB": 4.4, "highest_filled_level": {"over_the_film's_valence_edge_eV": 0.66, "share_on_the_guest": 0.7}, "film's_strain_energy_eV": 0.4, "atoms_within_3.6_Å_of_the_guest_xyz": "O -1.49 -0.91 -1.35; O 1.67 0.15 1.45; H 2.09 1.45 -1.11; H -1.93 -1.52 1.57; H 2.36 -1.39 -1.15; H -2.05 2.06 0.69; Si 2.55 -1.27 1.24; O -0.08 0.36 -3.15; Si -1.96 -2.41 -0.72; O 1.47 -2.45 1.48; O 0.31 1.93 2.67; Si 1.30 0.70 3.00; Si -1.37 -0.62 -3.00; O -0.55 -3.27 -0.73; C 3.22 -1.26 -0.48; C -2.55 -2.24 1.02"}, "highest_top": {"distance_from_the_lowest_site_Å": 9.5, "film's_bonds_changed_since_then": "none", "neighbours_Å": "O 2.28, H 2.37, H 2.40", "guest's_Bader_charge_e": 0.9, "cell's_moment_μB": 5.0, "guest's_Hirshfeld_moment_μB": 4.55, "highest_filled_level": {"over_the_film's_valence_edge_eV": 0.42, "share_on_the_guest": 0.76}, "lowest_empty_level": {"over_the_film's_valence_edge_eV": 2.32, "share_on_the_guest": 0.52}, "film's_strain_energy_eV": 0.37, "atoms_within_3.6_Å_of_the_guest_xyz": "O -1.86 -0.45 -1.24; H 1.91 0.65 -1.24; H 0.55 -1.56 1.74; O 0.11 -0.53 -2.95; Si -1.45 -0.21 -2.86; C 2.61 0.29 -2.01; O 1.78 2.81 -0.07; O 0.38 2.44 -2.28; O -3.16 1.07 0.41; Si -3.36 -0.24 -0.50; H -1.89 -1.29 2.56; C 0.89 -2.45 2.31"}, "hops": [{"top_eV": 0.67, "neighbours_at_the_top_Å": "H 2.23, O 2.48, O 2.53", "next_site_eV": 0.53, "neighbours_there_Å": "H 2.21, H 2.29, O 2.35, O 2.52", "guest_moves_Å": 2.8, "film's_largest_move_Å": 0.3}, {"top_eV": 0.66, "neighbours_at_the_top_Å": "O 2.27", "next_site_eV": 0.29, "neighbours_there_Å": "O 2.36, O 2.44, O 2.75", "guest_moves_Å": 2.2, "film's_largest_move_Å": 0.2}, {"top_eV": 0.68, "neighbours_at_the_top_Å": "O 2.39", "next_site_eV": 0.34, "neighbours_there_Å": "O 2.38, H 2.40, H 2.44, O 2.46", "guest_moves_Å": 4.3, "film's_largest_move_Å": 0.2, "lesser_sites_passed": 1}, {"top_eV": 0.55, "neighbours_at_the_top_Å": "H 2.18, H 2.33, O 2.50, O 2.56", "next_site_eV": 0.42, "neighbours_there_Å": "H 2.15, O 2.23, H 2.30", "guest_moves_Å": 2.1, "film's_largest_move_Å": 0.5, "lesser_sites_passed": 1}, {"top_eV": 0.86, "neighbours_at_the_top_Å": "O 2.28, H 2.37, H 2.40", "next_site_eV": 0.64, "neighbours_there_Å": "H 2.33, O 2.41, O 2.47, O 2.71", "guest_moves_Å": 2.5, "film's_largest_move_Å": 0.5}], "film's_bonds_changed_at_the_end": "none", "lasting_change_in_the_film_eV": 0.0}}, "cell 3": {"search": "9 paths that a learned potential proposed, 264 pulls (9 of them drawing together atoms of the film that had lost a bond) and 22 bands met 125 sites and 33 converged saddles, in 11,168 force calls, of which the last 3,766 gained little or nothing.", "barrier_eV": {"r²SCAN": 1.02, "r²SCAN+rVV10": 1.02, "PBEsol": 1.43, "HSE06": 0.92, "DD-PBE0": 0.7}, "r²SCAN": {"lowest_site": {"film's_bonds_changed": {"broken": {"C–H": 1}}, "neighbours_Å": "H 1.70, C 2.16, O 2.17, O 2.18, O 2.45", "guest's_Bader_charge_e": 1.48, "cell's_moment_μB": 3.0, "guest's_Hirshfeld_moment_μB": 2.59, "highest_filled_level": {"over_the_film's_valence_edge_eV": 0.43, "share_on_the_guest": 0.69}, "lowest_empty_level": {"over_the_film's_valence_edge_eV": 3.23, "share_on_the_guest": 0.69}, "film's_strain_energy_eV": 5.42, "atoms_within_3.6_Å_of_the_guest_xyz": "H 0.95 -1.26 -0.64; C 1.64 1.30 0.52; O 0.53 -0.50 2.04; O -0.93 0.51 -1.91; O -0.90 2.03 1.04; H 2.45 1.41 -0.20; Si 2.09 0.19 1.92; H -2.77 -0.23 0.61; O -0.92 -2.45 1.36; Si 0.60 2.79 0.84; Si -0.66 -1.47 2.63; C -3.07 0.63 0.00; Si -2.62 0.47 -1.77; H 1.62 -0.85 -2.72; Si 0.07 0.86 -3.26; Si -2.47 2.26 0.64; H 1.85 2.00 -2.05; O -2.01 -0.63 2.87; H 3.31 -1.27 0.45"}, "highest_top": {"distance_from_the_lowest_site_Å": 2.6, "film's_bonds_changed_since_then": {"made": {"C–H": 1}}, "neighbours_Å": "O 2.29, O 2.30, O 2.75", "guest's_Bader_charge_e": 0.89, "cell's_moment_μB": 5.0, "guest's_Hirshfeld_moment_μB": 4.41, "highest_filled_level": {"over_the_film's_valence_edge_eV": 1.33, "share_on_the_guest": 0.8}, "lowest_empty_level": {"over_the_film's_valence_edge_eV": 3.56, "share_on_the_guest": 0.43}, "film's_strain_energy_eV": 0.66, "atoms_within_3.6_Å_of_the_guest_xyz": "O -0.68 -0.13 2.18; O -1.19 0.02 -1.97; O 1.16 -0.85 -2.34; Si -0.87 -1.78 2.12; O -1.82 -2.10 0.86; H 1.52 1.67 -1.88; Si 0.09 0.19 -3.02; O 0.58 -2.39 1.82; O -1.08 2.90 -1.08; H 3.25 -0.75 -0.54; C 0.87 1.83 -2.76; Si -2.86 0.09 -2.01; H 1.33 3.21 0.69"}, "hops": [{"top_eV": 0.78, "neighbours_at_the_top_Å": "O 2.19, O 2.27, O 2.47", "next_site_eV": 0.58, "neighbours_there_Å": "O 2.22, O 2.23, O 2.69", "guest_moves_Å": 1.4, "film's_largest_move_Å": 2.3}, {"top_eV": 0.88, "top_is": "the highest point of a pull or a band, as no saddle converged", "neighbours_at_the_top_Å": "O 2.17, O 2.26, O 2.52, O 2.76", "next_site_eV": 1.48, "neighbours_there_Å": "O 2.11, O 2.29, O 2.30, O 2.38", "guest_moves_Å": 1.1, "film's_largest_move_Å": 0.3}, {"top_eV": 1.02, "neighbours_at_the_top_Å": "O 2.29, O 2.30, O 2.75", "next_site_eV": 0.46, "neighbours_there_Å": "O 2.21, O 2.31, O 2.39", "guest_moves_Å": 3.4, "film's_largest_move_Å": 0.6, "lesser_sites_passed": 1}, {"top_eV": 0.82, "neighbours_at_the_top_Å": "O 2.20, O 2.40, H 2.42, O 2.76", "next_site_eV": 0.22, "neighbours_there_Å": "O 2.26, O 2.26", "guest_moves_Å": 2.6, "film's_largest_move_Å": 0.4, "lesser_sites_passed": 1}, {"top_eV": 0.9, "neighbours_at_the_top_Å": "H 2.23, O 2.31, H 2.43, O 2.70", "next_site_eV": 1.68, "neighbours_there_Å": "H 1.97, O 2.29, O 2.32, O 2.58", "guest_moves_Å": 2.8, "film's_largest_move_Å": 0.7, "lesser_sites_passed": 1}], "film's_bonds_changed_at_the_end": {"made": {"C–H": 1}}, "lasting_change_in_the_film_eV": 0.0}}}, "doubts": ["Some of these results are doubtful; see the notes after them."], "notes_on_the_results": {"doubts": ["At the highest top in cell 1, the state in r²SCAN, r²SCAN+rVV10, PBEsol, HSE06 and DD-PBE0 has a moment of about 5 μB, but the structure was found with 3.", "In cell 1 the single points put the barrier far from the search's own, so an electronic state probably differs.", "At the highest top in cell 3, the state in r²SCAN, r²SCAN+rVV10, PBEsol, HSE06 and DD-PBE0 has a moment of about 5 μB, but the structure was found with 3.", "In cell 3 the single points put the barrier far from the search's own, so an electronic state probably differs."]}, "run_times": ["further relaxations at one charge, in r²SCAN at the searches' cutoff, in our DFT code, 3 runs (129 atoms): 2,453 to 4,709 s each on 16 vCPUs (AMD EPYC 9755, Intel Xeon).", "a stretch of the search for hops, in r²SCAN at the searches' cutoff, in our DFT code, 6 runs (129 atoms): 5,500 to 10,724 s each on 16 vCPUs (AMD EPYC, Intel Xeon).", "searches for saddles and their ends with a learned potential, and not DFT, 4 runs (129 atoms): 244 to 562 s each on one shared H100.", "saddles from proposed paths, in r²SCAN at the searches' cutoff, in our DFT code, 2 runs (129 atoms): 9,091 to 16,708 s each on 16 vCPUs (Intel Xeon, Intel Xeon 6975P-C).", "a stretch of the search for hops, in r²SCAN at the searches' cutoff, in our DFT code, 2 runs (129 atoms): 1,107 to 2,112 s each on one H100.", "single points in r²SCAN, with the search for lower states, in our DFT code, 9 runs (128 to 129 atoms): 93 to 1,430 s each on 8 vCPUs (AMD EPYC, Intel Xeon).", "single points in r²SCAN, then r²SCAN+rVV10, then PBEsol, with the search for lower states, in our DFT code, 9 runs (129 atoms): 128 to 615 s each on 8 vCPUs (AMD EPYC, Intel Xeon).", "single points in HSE06, then DD-PBE0, with the search for lower states, in our DFT code, 6 runs (129 atoms): 31 to 52 s each on one H100.", "relaxations of the film with the guest taken out, in r²SCAN at the searches' cutoff, in our DFT code, 3 runs (128 atoms): 201 to 698 s each on 4 vCPUs (Intel Xeon).", "bands that could complete a lower chain, in r²SCAN at the searches' cutoff, in our DFT code (129 atoms): 31 s on one H100.", "single points in HSE06, then DD-PBE0, with the search for lower states, in our DFT code, 3 runs (129 atoms): 603 to 894 s each on 16 vCPUs (AMD EPYC, Intel Xeon)."]}